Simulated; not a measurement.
{"formula": "AuSn", "space_group": "P6_3/mmc", "property": "Raman spectrum", "method": {"name": "harmonic modes at Γ, from force constants by perturbation theory in r²SCAN", "program": "The DFT code, with our own scripts for the modes and their symmetries", "known_error": "In our tests on 8 metals, half of 23 measured Raman lines were met within 2.1%, but three were 13 to 15% off."}, "notes": ["The lines' areas aren't calculated.", "The k-points can move a metal's low modes far: in our tests a denser mesh raised one by half in one metal, and made a large imaginary one real in another.", "The values leave out spin–orbit coupling."], "caution": "Some of these results are doubtful; see the notes after them.", "values": {"lines_allowed_by_symmetry": 1, "strongest_line_cm-1": 105, "strongest_line_percent_of_area": null, "strongest_line_efficiency_1e-9_per_cm_per_sr": null, "total_efficiency_1e-9_per_cm_per_sr": null, "lines": [{"frequency_cm-1": 105, "symmetry": "E2g", "kinetic_energy_and_motion": "Sn 100%"}], "optical_modes_by_where_symmetry_allows_them": {"Raman": "E2g", "infrared": "A2u + E1u", "neither Raman nor infrared": "B1g + B2u + E2u"}}, "structure": {"cell": {"a": 4.355, "c": 5.602}, "sites": [["Au", "2a", 0, 0, 0], ["Sn", "2c", "1/3", "2/3", 0.25]], "relaxed_in": "r²SCAN", "starting_structure": "a measured one from the Crystallography Open Database"}, "ground_state": {"method": "r²SCAN", "program": "dft", "energy_above_hull_meV_per_atom": 0, "magnetic_order": "none"}, "notes_on_the_results": {"notes": ["In r²SCAN the crystal has no gap, so any laser would be in resonance.", "A separate calculation of its harmonic spectrum, by frozen waves, found no imaginary mode at its own wavevectors."]}, "run_times": {"this_property": ["r²SCAN DFPT Γ-point phonons with their ground state (4 atoms, 2,700 k-points): 93 s on 16 vCPUs (AMD EPYC)."]}}